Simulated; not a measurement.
{"film": "amorphous In–Zn oxide (In:Zn = 1:1)", "defect": "one F in place of an O", "series": "F atoms in place of O in amorphous In–Zn oxide (In:Zn = 1:1), from site to site", "method": "Plane-wave PAW DFT in our DFT code, at the one k-point (¼, ¼, ¼) and at the film's own fixed lattice. r²SCAN found the structures, with the middle of a smooth cutoff at 330 eV in the searches and then at 540 eV. HSE06, DD-PBE0 and HISS are single points at those structures, at 510 eV. DD-PBE0 has 1/ε∞ = 0.248 of exact exchange, by the film's calculated ε∞, and HISS is a double range-separated hybrid. An even number of electrons was relaxed without spin, and then tested for a lower magnetic state in r²SCAN, but not in the hybrids. \"HSE06, relaxed\" is no single point, but has each structure converged again in HSE06. At each charge DFT relaxed starting structures about the site. Where a first round of those gave a form of the wanted sort, with an even number of electrons, a learned potential proposed more. The lowest form of that sort was taken, which needn't be the lowest in the cell. Where hops were searched, it then settled, step by step, into any lower minimum that it reaches with its charge kept, either over less than 0.2 eV or, if that minimum is no hop away, by a way no higher than its lowest hop. The film wasn't annealed about it. At +1 it's the ion F⁻ at the chosen O's site, or within 2.5 Å of it. At −1, r²SCAN searched for a form that traps two further electrons on metals, of which one lies within 4.2 Å of that site or of the ion. Where there is none, or the level (+1/−1) lies over the conduction edge, it's a shallow donor as far as this search shows, and any such trap is at most metastable. Its starts had the ion at or beside its site, so that form and level are for an ion that has had no time to diffuse away. Parting into a neutral vacancy and a distant ion is often lower, and is estimated apart, where both were calculated. That adds the vacancy's formation energy to that of the added ion that is its cell's lowest in r²SCAN, with no interaction or barrier. Charge 0 wasn't searched, since all three traps of one electron that we tested gave it to the band in a larger cell. A formation energy has the Fermi level at the same method's conduction edge, counts F from ½F₂ and O from ½O₂ at rest, and has Kumagai and Oba's correction for a charge's images. A level (q/q′) is the Fermi level at which those charges' lowest forms tie. Unless they say otherwise, levels are counted from the same method's conduction edge in the perfect cell, with its atoms at rest, so a positive one is in the band. The valence edge is that cell's highest filled level, and a level under it means that the holes would rather be in the band. Two charges' forms may lie at different places, and what is calculated from both then includes the energy of that move. The edges are from a 2×2×2 mesh through Γ. Electrons that spread over more than a quarter of the atoms are the band's, and give no value. Atoms' charges and spins, lengths and harmonic wavenumbers are r²SCAN's, the last with all but the defect's own atoms held. A free energy adds the ideal gases, those atoms' modes and an O₂'s spin states, less the chosen O's three modes for each O of the film that those atoms include or replace, and no other change in the film's vibrations or edges. To see whether the glass itself had relaxed, each of r²SCAN's forms was undone and relaxed, which can miss a gain. A form one hop away wasn't, and may include one. It's the end of a hop that was recorded, and others may end lower. In, Ga and Zn count as bonded to O, F or N within 2.65, 2.35 and 2.5 Å, and to Cl within 0.35 more. Two anions are bonded within 2.1 Å, or 2.3 with Cl. A metal's count of O leaves out an added O₂. Its bond to O is broken or made if it passes that length by 0.15 Å on both sides. Coordinates are in Å from the middle of the defect's anions, or from the O that has most of a lone hole, as are a form's distances to the chosen site and to other forms. The film's change leaves out any atom that is added or taken out, with its bonds.", "film's_making": "The film is modelled by 7 cubic, periodic and stoichiometric cells of 162 atoms, with no surface and no hydrogen of their own. A learned potential cooled each from a melt, at 10 K/ps from 1,900 to 700 K, at no pressure. 5 more of this film's cells were dropped for beginning to crystallise. r²SCAN relaxed the cells to zero pressure, though a cube keeps a shear stress of about 1 GPa, and aged them: it put a vacancy (neutral, and +2) or a proton at each O, or a hydride beside each metal atom, relaxed, undid that and relaxed again, and kept any form that was over 0.04 eV lower with no O–O or metal–metal bond. A wider search can still find lower ones. A sputtered or ALD film isn't made so, and its structure may differ.", "known_errors": "At 30 sites of ten such defects in three compositions, r²SCAN's search was repeated with up to twice the starts and other random shakes. Of their 55 forms, 51 kept their energy within 0.05 eV. The other four differed by 0.3 to 0.5 eV (20 to 35% of r²SCAN's mean gap), two each way, so a search can miss a lower form. The two that fell were among the five traps beside F or Cl, so the level (+1/−1) may well be too high, there by 0.15 eV. In cells four times as large, relaxed again in r²SCAN at the lower cutoff and with no new search, 55 formation energies moved by 0.13 eV, and 39 levels by 0.12 (root mean squares; both about 9% of that gap). Those of charged added O, of two holes and of two trapped electrons moved by up to 0.5. At the same structures, 16 r²SCAN levels differed in VASP by 0.04 eV, and 47 formation energies by 0.08 (root mean squares; 3 and 6% of that gap). From each method's conduction edge, 27 two-electron levels of added O, and of N, F or Cl in an O's place, lay on average 0.60 eV higher in r²SCAN than in the RPA with G₀W₀'s edge, and 0.42 higher in HSE06 (20 and 14% of G₀W₀'s gap). DD-PBE0's and HISS's differed from the RPA's by 2 and 4% of it (root mean squares).", "lab_check": "No energy or level of this defect in an amorphous film was compared with a measurement, so those and their trends with composition are unchecked. In crystals, the enthalpies of making ZnF₂ and GaF₃ from their metals' oxides and F₂, with O₂ given off, were compared with measured ones, at 298 K and with r²SCAN's harmonic modes. HSE06's were 2.5% off (0.05 eV for each F; a root mean square), within our bar of 0.2 eV, r²SCAN's and DD-PBE0's 3%, and HISS's 6%. In crystalline In₂O₃ and ZnO, r²SCAN's search found no form that traps further electrons. That agrees with measured films of In₂O₃ and (Mg,Zn)O, in which F is a shallow donor, though most of their F gives no carrier. HSE06's gap of amorphous InGaZnO₄ is 21% under measured ones, and DD-PBE0's and HISS's are 8 to 9% over.", "cell": {"atoms": "In36 Zn36 O90", "side_Å": 12.76, "film's_density_g/cm³": 6.32}, "site": "cell 4, site 161 (InZn3), an O that was chosen at random, apart from its cell's others", "that_O_in_the_perfect_film": {"its_metals_(and_how_many_O_each_has)": "Zn at 1.92 Å (4 O), Zn at 1.96 Å (4 O), Zn at 2.04 Å (5 O), In at 2.21 Å (5 O)", "Bader_charge_e": -1.27, "electron's_potential_energy_over_the_mean_at_O_eV": -0.06, "atoms_within_3.5_Å_of_it_xyz": "O 0.00 0.00 0.00; Zn -0.67 -0.80 1.61; Zn 1.57 1.04 0.54; Zn 0.22 -1.19 -1.64; In -0.58 1.64 -1.36; O 0.87 0.58 -2.43; O 2.03 -1.81 1.07; O 0.69 2.85 -0.02; O -2.05 0.51 2.08; O -1.67 -1.87 -1.71; O -2.65 1.24 -0.98; Zn -3.01 -0.67 -1.06; O 3.11 0.66 -0.74; Zn -2.67 1.84 0.90; O 1.70 -2.49 -1.52; O -0.99 -2.89 1.53; In 0.79 -3.39 0.39"}, "cell's_gap_eV": {"r²SCAN": 0.91, "HSE06": 1.94, "DD-PBE0": 2.61, "HISS": 2.85, "HSE06, relaxed": 2.01}, "calculated_static_permittivity_in_the_correction": 14.6, "charges": [{"charge": "+1", "starting_structures": "25", "it_is": "a fluoride ion", "its_anions": [{"atom": "F", "its_metals_(and_how_many_O_each_has)": "Zn at 1.94 Å (3 O), Zn at 2.11 Å (4 O), Zn at 2.11 Å (4 O)", "Bader_charge_e": -0.8}], "from_the_chosen_site_Å": 0.35, "film's_change": {"furthest_move": "O by 1.25 Å", "move_over_0.5_Å": "3 O, 1 In and 2 Zn", "bonds_broken": "2 In–O and 2 Zn–O", "bonds_made": "3 In–O and 3 Zn–O"}, "atoms_within_3.5_Å_xyz": "F 0.00 0.00 0.00; Zn -0.77 -0.61 1.68; Zn 0.08 -0.97 -1.87; Zn 1.23 1.67 -0.39; O 0.48 0.89 -2.46; O 2.00 -1.54 1.02; O -0.39 2.75 -0.43; O -2.02 0.81 1.96; Zn -1.96 2.13 0.61; O -1.79 -1.55 -1.81; O 1.62 -2.14 -1.62; In 0.74 -3.06 0.30; O -1.04 -2.62 1.49; In -1.32 1.93 -2.34; O 2.99 0.93 -1.08; O -2.88 1.48 -1.05; Zn -3.19 -0.44 -1.13; O 0.22 -0.95 3.31", "its_own_atoms'_wavenumbers_cm⁻¹": [422, 256, 184], "formation_energy_eV": {"r²SCAN": -1.78, "HSE06": -1.74, "DD-PBE0": -1.44, "HISS": -1.51, "HSE06, relaxed": -1.77}, "of_which_the_images'_correction_in_r²SCAN_eV": 0.08, "to_add_for_a_free_energy_eV": {"against": "1 bar of F₂ and 0.2 bar of O₂"}}, {"charge": "−1", "starting_structures": "31, of which 31 shared their charge with a band, or had no bond to hold it", "no_form": "r²SCAN found none here, and the hybrids weren't tried."}], "levels_from_the_conduction_edge_eV": "None was found: in r²SCAN no form kept further electrons at the defect, so there it's probably a shallow donor.", "formation_energy_of_this_site's_bare_vacancy,_before_any_settling_elsewhere,_by_charge_eV": {"+2": {"r²SCAN": 2.29, "HSE06": 2.31, "DD-PBE0": 2.92, "HISS": 3.23, "HSE06, relaxed": 2.34}, "0": {"r²SCAN": 3.4, "HSE06": 3.15, "DD-PBE0": 3.17, "HISS": 3.65, "HSE06, relaxed": 3.12}}, "energy_of_filling_it_from_½F₂,_with_electrons_at_the_conduction_edge_eV": {"from charge 0 to +1": {"r²SCAN": -5.18, "HSE06": -4.89, "DD-PBE0": -4.62, "HISS": -5.16, "HSE06, relaxed": -4.88}, "from charge +2 to +1": {"r²SCAN": -4.07, "HSE06": -4.05, "DD-PBE0": -4.36, "HISS": -4.74, "HSE06, relaxed": -4.1}}, "if_it_parts_into_that_vacancy_and_a_distant_ion": {"added_ions_compared_in_this_cell": 2, "formation_energy_of_the_lowest_at_−1_eV": {"r²SCAN": -3.06, "HSE06": -2.96, "DD-PBE0": -3.27, "HISS": -3.68, "HSE06, relaxed": -2.98}, "its_sum_with_the_neutral_vacancy's_eV": {"r²SCAN": 0.34, "HSE06": 0.19, "DD-PBE0": -0.09, "HISS": -0.02, "HSE06, relaxed": 0.14}, "level_(+1/−1)_with_that_sum,_from_the_conduction_edge_eV": {"r²SCAN": 1.06, "HSE06": 0.97, "DD-PBE0": 0.68, "HISS": 0.74, "HSE06, relaxed": 0.95}, "note": "The bare vacancy is shallow in r²SCAN, so the band may take its electrons."}, "notes": ["At charge +1, the film doesn't go back once the defect is undone, but in r²SCAN stays 0.26 eV over where it began."], "note_on_the_runs": "A run of rough relaxations has up to four, with the time of all and the steps of the longest.", "run_times": ["rough r²SCAN relaxations of a search, in our DFT code, 23 runs (162 atoms): 175 to 1,118 s each on 4 vCPUs (AMD EPYC, Intel Xeon).", "relaxations with a learned potential, and not DFT (162 atoms): 7 s on one shared H100.", "r²SCAN relaxation and single point, in our DFT code, 2 runs (162 atoms): 282 to 286 s each on 8 vCPUs (AMD EPYC 9755).", "single points in HSE06, DD-PBE0, HISS, with the search for lower states, in our DFT code (162 atoms): 57 s on one H100.", "HSE06 relaxation and single point, in our DFT code (162 atoms): 23 s on one H100.", "r²SCAN force constants by finite differences, in our DFT code, 2 runs (162 atoms): 191 to 358 s each on 8 vCPUs (AMD EPYC, AMD EPYC 9755).", "the molecule F₂ in each method, with its modes, in our DFT code (2 atoms): 193 s on 8 vCPUs (Intel Xeon).", "the molecule O₂ in each method, in our DFT code (2 atoms): 44 s on one H200.", "rough r²SCAN relaxations of a search, in our DFT code (162 atoms): 11 s on one H200.", "r²SCAN relaxation and single point, in our DFT code (162 atoms): 17 s on one H200.", "single points in HSE06, DD-PBE0, HISS, with the search for lower states, in our DFT code (162 atoms): 47 s on one H200.", "HSE06 relaxation and single point, in our DFT code (162 atoms): 29 s on one H200.", "single points in r²SCAN, HSE06, DD-PBE0, HISS, with the search for lower states, in our DFT code (162 atoms): 127 s on one H200.", "single points in HSE06, with the search for lower states, in our DFT code (162 atoms): 40 s on one H200."]}